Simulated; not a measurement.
{"formula": "FeNi2PtN", "space_group": "P4/mmm", "property": "Bader charges", "method": {"name": "r²SCAN, with Bader's analysis of the density", "program": "our DFT code", "known_error": "In our tests on over 100 crystals, our DFT code's and VASP's mean charges of an element differed by 0.01 e in the median, and by about 0.3 e at most, in perchlorates, where our DFT code's match a calculation with all the electrons."}, "notes": ["A Bader charge is not an oxidation state: in a salt it's usually smaller, and in an alloy it also counts how the atoms share the space.", "Our own script averages the atoms' charges, and gives any maximum of the density on a bond between two like atoms of a non-metal or metalloid to those atoms.", "Electrons between the atoms, as in an electride, count as an atom's unless the density has a maximum there.", "The values leave out spin–orbit coupling.", "The remaining notes are on the crystal's structure and ground state.", "r²SCAN can give a metal moments that are too large, or that the real one lacks, and can choose the wrong order."], "values": {"mean_charges_e": {"Fe": 1.06, "Ni": 0.55, "Pt": -0.84, "N": -1.31}, "mean_basin_volumes_Å3": {"Fe": 9.0, "Ni": 9.5, "Pt": 19.2, "N": 8.0}}, "structure": {"cell": {"a": 3.787, "c": 3.842}, "sites": [["Fe", "1a", 0, 0, 0], ["Ni", "2e", 0, 0.5, 0.5], ["Pt", "1c", 0.5, 0.5, 0], ["N", "1b", 0, 0, 0.5]], "relaxed_in": "r²SCAN", "starting_structure": "a calculated one from the Alexandria database"}, "ground_state": {"method": "r²SCAN", "program": "our DFT code", "energy_above_hull_meV_per_atom": 30, "magnetic_order": "ferromagnetic"}, "run_times": {"this_property": ["Our DFT code, r²SCAN single point with Bader charges (5 atoms, 1,458 k-points, spin-polarised): 41 s on 4 vCPUs (AMD EPYC)."]}}